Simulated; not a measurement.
{"formula": "VSiO3", "space_group": "C2/c", "property": "refractive index and optical absorption", "method": {"name": "r²SCAN+U by independent particles, moved to HSE06's gap, without excitons, local fields, phonons or spin–orbit coupling", "program": "dft", "known_error": "We have no test on magnets, and in our tests on 54 other crystals with direct gaps over 1.2 eV, it missed the refractive index measured below the gap by 3% on average."}, "notes": ["In a magnet one shift for all transitions is crude, and those within an ion's own shell, which colour many such crystals, are missing.", "The onsets share the error of HSE06's gap. In our tests on seven magnetic oxides of Ti or V, HSE06's gap was 0.9 to 2.2 eV wider than the measured one.", "The remaining notes are on the crystal's structure and ground state.", "In our tests on oxides, the gap in r²SCAN with a U missed measured ones by 0.5 eV on average, and was about as often too wide as too narrow.", "r²SCAN+U can choose the wrong magnetic order, or give one to a crystal that really has none."], "values": {"refractive_index_at_long_wavelengths": 1.82, "electronic_permittivity": 3.32, "refractive_index_at_589_nm": 1.85, "refractive_index_at_589_nm_by_polarisation": {"along a": 1.8, "along b": 1.85, "perpendicular to the ab plane": 1.89}, "birefringence_at_long_wavelengths": 0.074, "birefringence_at_589_nm": 0.085, "abbe_number": 42, "onset_of_direct_absorption_at_1_per_μm_eV": 4.14, "onset_above_band_gap_eV": 0.71, "onset_of_direct_absorption_at_10_per_μm_eV": 5.25, "direct_absorption_at_589_nm_per_μm": 0, "efficiency_of_an_ideal_solar_cell_0.5_μm_thick_by_direct_absorption_percent": 0.1}, "structure": {"cell": {"a": 9.578, "b": 8.985, "c": 4.973, "beta": 100.28}, "sites": [["V", "4e", 0, 0.0936, 0.25], ["V", "4e", 0, 0.7263, 0.25], ["Si", "8f", 0.2007, 0.4103, 0.2916], ["O", "8f", 0.1248, 0.2679, 0.1453], ["O", "8f", 0.1272, 0.0928, 0.6483], ["O", "8f", 0.1475, 0.4434, 0.5891]], "relaxed_in": "r²SCAN+U (U = 1 eV on V)", "starting_structure": "a calculated one from the Materials Project"}, "ground_state": {"method": "r²SCAN+U", "program": "dft", "energy_above_hull_meV_per_atom": 19, "magnetic_order": "antiferromagnetic"}, "notes_on_the_results": {"notes": ["Every transition is moved up by 0.88 eV, which makes the least direct gap 3.47 eV, as in HSE06. The band gap in HSE06 is 3.43 eV, and without phonons nothing is absorbed between the two.", "The transition across r²SCAN+U's least direct gap, at Γ, is forbidden or nearly so: its Kane energy 2|p|²/m is under 0.01 eV. No transition at that point up to 3.0 eV higher has a mean Kane energy of 1 eV.", "Direct absorption that is under 1 per μm, but can still matter in a thick piece, begins at the least direct gap of 3.47 eV.", "Some polarisation reaches 1 per μm at 4.11 eV, and at 4.55 eV all of them do, a spread of 0.44 eV. The first polarisation lies along b and the last at 22° from c, 90° apart. In between, the strongest absorption falls back to 2.0 per μm, at 4.26 eV.", "Up to 10 eV, the mean ε₂, smoothed, has a peak of 2.3 at 5.6 eV."]}, "run_times": {"this_property": ["HSE06 single point with band energies (20 atoms, 45 k-points, bands at 2 k-points, spin-polarised): 66 s on 16 vCPUs (AMD EPYC).", "r²SCAN+U single point with independent-particle optics, 2 runs (20 atoms, 196 k-points, spin-polarised): 59 s (1 k-point for the optics, 50 empty bands) and 18 min (71 empty bands) on 16 vCPUs (AMD EPYC).", "Together these used 5.2 vCPU-hours."]}}